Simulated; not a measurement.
{"formula": "Sc5Pt2Te2", "space_group": "Cmce", "property": "relaxed structure and formation energy", "method": {"name": "r²SCAN", "program": "dft", "known_error": "On compounds other than oxides and halides in our tests, it missed measured formation enthalpies by 0.06 eV per atom and volumes by 1.6% on average. Its competing phases and elements may have used any of our builds. Put on one zero, their energies agreed within 0.13 meV per atom in nine of ten, but about one magnetic run in fifty ended in another state."}, "notes": ["A learned potential took the relaxation's first steps, and DFT finished it. No distortion of lower symmetry was looked for, except any that an order of spins or orbitals brings, so the crystal may be unstable against one.", "The values with spin–orbit coupling rest on a further run, with no atom moved and the spins started along c. All the others leave it out.", "The hull is built from a list of measured and predicted phases of these elements, in the same method. Most of those were relaxed by a learned potential and then loosely by DFT, which in a few left the potential's cell as it was.", "In our tests the cohesive energies of 22 transition metals missed by 0.4 eV per atom on average, and a compound carries its elements' errors in proportion.", "The states at the Fermi level are averaged over about 0.1 eV.", "A label such as Sc1 counts that element's sites, in the structure's order.", "The formation energy is relative to hcp Sc (ferromagnetic in r²SCAN, unlike the real metal; the moments lower that metal by about 40 meV per Sc atom), fcc Pt and trigonal Te.", "Our list of phases has no other structure of this formula, so none was compared."], "caution": "Some of these results are doubtful; see the notes after them.", "values": {"formation_energy_eV_per_atom": -1.251, "energy_above_hull_meV_per_atom": 0, "cohesive_energy_eV_per_atom": 5.26, "band_gap_eV": 0.0, "states_at_fermi_level_per_eV_per_atom": 0.61, "unenhanced_sommerfeld_coefficient_mJ_per_K2_per_mol_of_atoms": 1.44, "density_g_per_cm3": 7.14, "volume_Å3_per_atom": 22.48, "magnetic_order": "antiferromagnetic", "kind_of_order_is_decided_in_this_method": false, "net_moment_μB_per_formula_unit": 0.0, "formation_energy_with_spin_orbit_eV_per_atom": -1.253, "band_gap_with_spin_orbit_eV": 0.0, "states_at_fermi_level_with_spin_orbit_per_eV_per_atom": 0.71, "dimensions_of_bonding": 3, "is_polar": false, "nearest_neighbours_Å": {"Sc–Pt": 2.73, "Sc–Te": 3.02}, "neighbours": {"Sc1": "4 Pt (2 at 2.89 and 2 at 2.91 Å), 2 Te at 3.02 Å and 8 Sc at 3.27 Å", "Sc2": "3 Pt (1 at 2.73, 1 at 2.78 and 1 at 2.79 Å), 3 Te (1 at 3.07 and 2 at 3.10 Å) and 4 Sc (2 at 3.27, 1 at 3.37 and 1 at 3.39 Å)", "Pt": "8 Sc at 2.73 to 2.91 Å and 1 Pt at 2.87 Å", "Te": "7 Sc (1 at 3.02, 2 at 3.07 and 4 at 3.10 Å)"}, "lowest_mixture_of_other_formulas": [{"formula": "Sc5Te6", "space_group": "P-3m1", "share_of_atoms": 0.407, "formation_energy_eV_per_atom": -1.433, "structure_is_by_analogy": true}, {"formula": "Sc3Pt2", "space_group": "P-3m1", "share_of_atoms": 0.37, "formation_energy_eV_per_atom": -1.157, "structure_is_from": "OQMD"}, {"formula": "Sc2Pt", "space_group": "Pnma", "share_of_atoms": 0.222, "formation_energy_eV_per_atom": -1.047, "structure_is_from": "the Materials Project"}], "energy_above_that_mixture_meV_per_atom": -6}, "structure": {"cell": {"a": 14.539, "b": 7.457, "c": 7.465}, "sites": [["Sc", "4a", 0, 0, 0], ["Sc", "16g", 0.116, 0.1606, 0.3396], ["Pt", "8f", 0, 0.1365, 0.6352], ["Te", "8d", 0.2077, 0, 0]], "relaxed_in": "r²SCAN", "before_relaxation": {"source": "a guess, made by putting other elements into another crystal's structure, and relaxing or resizing it with learned potentials", "space_group": "Cmce", "cell": {"a": 14.661, "b": 7.413, "c": 7.409}, "sites": [["Sc", "4a", 0, 0, 0], ["Sc", "16g", 0.1173, 0.1626, 0.3385], ["Pt", "8f", 0, 0.1378, 0.6359], ["Te", "8d", 0.2081, 0, 0]]}}, "notes_on_the_results": {"notes": ["Through its 2 Te, Sc1 shares corners with 12 Sc (Sc–Te–Sc 65 to 147°). Through its 3 Te, Sc2 shares edges with 2 Sc, and corners with 14 Sc (Sc–Te–Sc 65 to 147°). That count leaves out Pt.", "The relaxed crystal is itself among the listed phases, one built by analogy with a form of Sm₅Pt₂Te₂.", "The magnetic order is undecided, since the lowest states are too close to rank with confidence. DFT often gives a metal weak moments that the real one lacks, so this one's may not be real."]}, "run_times": {"relaxation_and_ground_state": ["The learned potential PET-MAD, first guess at the structure, which DFT may not use (18 atoms): 12 s on 4 vCPUs (AMD EPYC).", "r²SCAN single point, 2 runs (18 atoms): 24 s (3×3×3 k-mesh, spin-polarised) and 24 s (90 k-points, light settings) on 4 vCPUs (AMD EPYC).", "r²SCAN single point, 15 runs (spin-polarised): from 13 s (18 atoms, 90 k-points, light settings) to 2.2 min (36 atoms, 48 k-points, light settings) on 16 vCPUs (AMD EPYC), summing to 10 min.", "r²SCAN relaxation (18 atoms, 90 k-points, spin-polarised, 5 steps): 36 s on 16 vCPUs (AMD EPYC).", "r²SCAN single point with band energies (36 atoms, 150 k-points, bands at 84 k-points, spin-polarised): 2.5 min on 16 vCPUs (AMD EPYC).", "r²SCAN single point with density of states (36 atoms, 24 k-points, 192-point k-mesh for the density of states, spin-polarised): 71 s on 16 vCPUs (AMD EPYC).", "r²SCAN+SOC single point with density of states (36 atoms, 24 k-points, 192-point k-mesh for the density of states): 5.5 min on 16 vCPUs (AMD EPYC).", "Together these used 5.4 vCPU-hours."]}}